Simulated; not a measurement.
{"reaction": "AlCl2(OEt) → AlHCl2 + MeCHO", "what": "β-Hydride elimination from OEt in dichloro(ethoxo)aluminium, in the gas", "ligands": {"OEt": "ethoxo"}, "about": "Each species is calculated as one uncharged molecule in vacuum, in its lowest form found, whatever its form in a real solid, liquid or vapour. Molecules are chosen to fill series, and some have never been made.", "series": ["β-Hydride elimination from OEt in MCl2(OEt), in the gas", "β-Hydride elimination from X in AlCl2X, in the gas", "β-Hydride elimination from OEt in Al(OEt)Z2, in the gas"], "method": {"program": "The DFT code, in Gaussian basis sets, with all electrons and scalar relativity (X2C).", "structures": "Shapes, conformers and spins were searched with the learned potential OrbMol-v2. The lowest few of each spin were then relaxed in PBE0-D3(BJ), which also gave the harmonic vibrations. That used x2c-TZVPPall on C and H, and the energies' basis on other atoms.", "energies": "Single points on those structures, each with a search for lower electronic states, in x2c-TZVPPall (quadruple zeta from K on) with added diffuse functions, and with no counterpoise correction. Open shells are unrestricted, and so is a singlet where that lowers it. Each species has the spin that is lowest in ωB97M-V, which is the main method. ωB97M(2) is a double hybrid.", "CCSD(T)": "On restricted Hartree–Fock orbitals, in x2c-TZVPPall, plus MP2's change on going to x2c-QZVPPall with added diffuse functions. Hf to Hg instead have cc-pwCVTZ-PP and cc-pwCVQZ-PP, with core potentials. The valence is correlated, with any shells just under it, and the rest is frozen. It isn't extrapolated to a complete basis.", "thermal_terms": "An ideal gas at 1 bar, of rigid rotors with PBE0-D3(BJ)'s unscaled harmonic vibrations. The entropy of modes under about 100 cm⁻¹ is damped by Grimme's formula. Only one conformer counts, so entropies and free energies of floppy molecules are rough. All the methods share these terms, and the spin–orbit shift.", "charges_and_bond_orders": "Intrinsic charges and spin populations come from the DFT code's own form of intrinsic atomic orbitals, and bond orders are Wiberg–Mayer indices in similar orbitals.", "spin_orbit_coupling": "Only degenerate radicals' first-order lowering is counted, from their PBE0 orbitals, or for a free atom from the DFT code's built-in PBE atom."}, "check_against_measurements": "This kind of step is unchecked, as the check had no such case. On 16 measured enthalpies of reductive elimination (of H2, CH4, SiH4 or a halogen, mostly from groups 13 and 14), ωB97M-V is off by a mean of 11 kJ/mol (3.7%), and passes the marks that were set beforehand.", "check_of_the_search": "Of 139 random reactions that were searched again, with 2.5 times the effort and other random starts, 0 of 263 species and 2 of 32 saddles came out over 4 kJ/mol lower. The largest fall in a barrier was 41 kJ/mol (13%). The reaction enthalpies moved by a mean of 0.1 kJ/mol (0.04%). That leaves out 1 whose repeat hadn't ended.", "products_less_reactants": {"enthalpy_at_298_K_kJ_per_mol": {"ωB97M-V": 188.5, "PBE0-D3(BJ)": 192.2, "r²SCAN-D4": 193.6, "ωB97M(2)": 187.7, "CCSD(T)": 192.4}, "agreement": "The 5 values agree on its sign. They span 6 kJ/mol, or 3% of ωB97M-V's.", "its_parts_kJ_per_mol": {"ωB97M-V electronic energy": 209.7, "spin–orbit shift": 0.0, "PBE0-D3(BJ) zero-point energy": -22.7, "heating to 298 K": 1.5}, "PBE0-D3(BJ)_entropy_at_298_K_J_per_mol_K": 157, "ωB97M-V_Gibbs_energy_at_1_bar_kJ_per_mol": {"298 K": 142, "500 K": 108, "700 K": 73}, "D3(BJ)_dispersion's_part_of_PBE0's_value_kJ_per_mol": 7.7}, "barrier": {"path": "One step, in the reactant's spin, in which a hydrogen moves from the ligand's β carbon to the centre, through a four-membered ring. No other mechanism was searched, and one may be faster.", "search": "It's the lowest found in 16 tries with the learned potential OrbMol-v2, refined in PBE0-D3(BJ). It was followed downhill to both sides in PBE0-D3(BJ) too.", "check_against_measurements": "This reaction counts as unchecked, as the check had too few cases like it. A check on 9 measured activation energies (of β-hydride elimination from alkyls of B, Al and Ga, and of the decay of SiH4, Si2H6 and GeH4) missed its marks, as only 5 gave a saddle in PBE0. With ωB97M-V added for such saddles, 9 of the same cases give one, and ωB97M-V is off by a mean of 10 kJ/mol (6.3%), and most on Si2H6, whose saddle lies under its products. Its changes between like molecules are 83% off, and too few are clear for a verdict.", "notes": ["In enthalpy the saddle lies below the separate products, so parting those takes more than this barrier."], "from_the_separate_reactants_to_the_saddle_without_tunnelling": {"enthalpy_at_298_K_kJ_per_mol": {"ωB97M-V": 142.1, "PBE0-D3(BJ)": 138.2, "r²SCAN-D4": 130.4, "ωB97M(2)": 145.8, "CCSD(T)": 150.6}, "agreement": "The 5 values agree on its sign. They span 20 kJ/mol, or 14% of ωB97M-V's.", "its_parts_kJ_per_mol": {"ωB97M-V electronic energy": 159.7, "spin–orbit shift": 0.0, "PBE0-D3(BJ) zero-point energy": -16.5, "heating to 298 K": -1.1}, "PBE0-D3(BJ)_entropy_at_298_K_J_per_mol_K": -11, "ωB97M-V_Gibbs_energy_at_1_bar_kJ_per_mol": {"298 K": 145, "500 K": 146, "700 K": 147}, "D3(BJ)_dispersion's_part_of_PBE0's_value_kJ_per_mol": -1.6}, "saddle_in_PBE0-D3(BJ)": {"imaginary_wavenumber_cm⁻¹": 289, "breaking": [{"bond": "C–H", "length_Å": 2.042, "order": 0.15}, {"bond": "Al–O", "length_Å": 1.883, "order": 0.37}], "forming": [{"bond": "Al–H", "length_Å": 1.637, "order": 0.63}], "moving_hydrogen's_intrinsic_charge_e": -0.26, "centre's_intrinsic_charge_e": 0.98, "atoms_Å": "Al 0.000 0.000 0.000; Cl -1.674 -1.267 -0.005; Cl -0.191 1.979 0.669; C 3.119 -0.084 -1.560; C 1.748 -0.618 -1.489; O 0.739 0.092 -1.729; H 3.778 -0.618 -0.876; H 3.137 0.989 -1.379; H 3.477 -0.279 -2.579; H 1.370 -0.733 0.515; H 1.637 -1.709 -1.438"}}, "rates": {"method": "Transition-state theory for this one path, with no tunnelling or recrossing. It's capped where the step or its reverse would outrun the collisions of hard spheres 5 Å across. It's the forward rate alone, in the high-pressure limit, so a small molecule at a reactor's pressure can be far slower, and a surface far faster. The rates aren't checked against measurements, and an error of 10 kJ/mol changes one 8-fold at 300 °C. The methods share their entropies, whose error can be tenfold too, and isn't in the spread.", "200 °C": {"log10_of_the_rate_per_s": {"ωB97M-V": -3.2, "PBE0-D3(BJ)": -3.0, "r²SCAN-D4": -3.1, "ωB97M(2)": -3.6, "CCSD(T)": -4.1}, "spread_across_methods_in_powers_of_ten": 1.1, "in_ωB97M-V": {"set_by": "the saddle", "ΔH_kJ_per_mol": 142, "log10_of_the_prefactor_of_exp(−ΔH/RT)_per_s": 12.5}}, "300 °C": {"log10_of_the_rate_per_s": {"ωB97M-V": -0.3, "PBE0-D3(BJ)": 0.1, "r²SCAN-D4": 0.7, "ωB97M(2)": -0.6, "CCSD(T)": -1.1}, "spread_across_methods_in_powers_of_ten": 1.7, "in_ωB97M-V": {"set_by": "the saddle", "ΔH_kJ_per_mol": 142, "log10_of_the_prefactor_of_exp(−ΔH/RT)_per_s": 12.7}}, "400 °C": {"log10_of_the_rate_per_s": {"ωB97M-V": 1.7, "PBE0-D3(BJ)": 2.0, "r²SCAN-D4": 2.6, "ωB97M(2)": 1.4, "CCSD(T)": 1.1}, "spread_across_methods_in_powers_of_ten": 1.6, "in_ωB97M-V": {"set_by": "the saddle", "ΔH_kJ_per_mol": 142, "log10_of_the_prefactor_of_exp(−ΔH/RT)_per_s": 12.8}}}, "species": [{"species": "AlCl2(OEt)", "name": "dichloro(ethoxo)aluminium", "formula": "C2H5AlCl2O", "spin": "singlet", "starts_relaxed": {"by the learned potential": 32, "by DFT, until clearly higher": 3}, "in_PBE0-D3(BJ)": {"bonds_to_the_centre": [{"ligand": "Cl", "count": 2, "distances_Å": {"Al–Cl": 2.071}, "bond_order": 0.97, "relaxed_force_constant_N_per_m": 280, "ligand's_intrinsic_charge_e": -0.36}, {"ligand": "OEt", "count": 1, "distances_Å": {"Al–O": 1.665}, "bond_order": 0.81, "relaxed_force_constant_N_per_m": 434, "ligand's_intrinsic_charge_e": -0.47}], "angles_degrees": {"Cl–Al–Cl": [120], "Cl–Al–O": [119, 121]}, "centre's_charge_e": {"intrinsic": 1.19, "Bader": 2.44}, "dipole_moment_D": 1.87, "highest_filled_level_eV": -8.62, "orbital_gap_eV": 7.52, "zero_point_energy_kJ_per_mol": 194.4, "entropy_at_298_K_J_per_mol_K": 394, "strongest_harmonic_infrared_bands_[cm⁻¹,km/mol]": [[224, 49], [619, 198], [753, 64], [1173, 99], [1202, 273]], "atoms_Å": "Al 0.000 0.000 0.000; Cl -1.983 0.027 -0.594; Cl 0.493 -0.500 1.958; C 3.199 -0.769 -1.735; C 2.594 0.435 -1.052; O 1.186 0.388 -1.102; H 4.289 -0.698 -1.736; H 2.856 -0.835 -2.768; H 2.919 -1.690 -1.218; H 2.912 1.353 -1.553; H 2.942 0.492 -0.014"}}, {"species": "AlHCl2", "name": "dichlorohydridoaluminium", "formula": "HAlCl2", "spin": "singlet", "starts_relaxed": {"by the learned potential": 16, "by DFT, until clearly higher": 3}, "in_PBE0-D3(BJ)": {"bonds_to_the_centre": [{"ligand": "H", "count": 1, "distances_Å": {"Al–H": 1.561}, "bond_order": 0.88, "relaxed_force_constant_N_per_m": 231, "ligand's_intrinsic_charge_e": -0.23}, {"ligand": "Cl", "count": 2, "distances_Å": {"Al–Cl": 2.081}, "bond_order": 0.97, "relaxed_force_constant_N_per_m": 269, "ligand's_intrinsic_charge_e": -0.36}], "angles_degrees": {"Cl–Al–Cl": [118], "Cl–Al–H": [121]}, "centre's_charge_e": {"intrinsic": 0.96, "Bader": 2.33}, "dipole_moment_D": 1.05, "highest_filled_level_eV": -9.34, "orbital_gap_eV": 7.85, "zero_point_energy_kJ_per_mol": 25.9, "entropy_at_298_K_J_per_mol_K": 289, "strongest_harmonic_infrared_bands_[cm⁻¹,km/mol]": [[450, 102], [481, 42], [583, 36], [655, 290], [2009, 100]], "atoms_Å": "Al 0.000 0.000 0.000; H 0.319 0.929 -1.214; Cl 1.432 -0.376 1.463; Cl -1.868 -0.896 0.199"}}, {"species": "MeCHO", "name": "acetaldehyde", "formula": "C2H4O", "smiles": "CC=O", "spin": "singlet"}], "run_times": ["search over shapes, conformers and spins, with the learned potential OrbMol-v2, 3 runs (4 to 11 atoms): 18 to 62 s each on 4 vCPUs (AMD EPYC).", "PBE0-D3(BJ) relaxations and vibrations, in the DFT code, 3 runs (4 to 11 atoms): 23 to 169 s each on 4 vCPUs (AMD EPYC).", "single points in four functionals, with PBE0's charges and bond orders, in the DFT code, 4 runs (4 to 11 atoms): 18 to 88 s each on 4 vCPUs (AMD EPYC).", "CCSD(T) in a triple-zeta basis, and MP2 in a quadruple-zeta one, in the DFT code, 2 runs (11 atoms): 42 to 45 s each on 16 vCPUs (AMD EPYC).", "CCSD(T) in a triple-zeta basis, and MP2 in a quadruple-zeta one, in the DFT code, 2 runs (4 to 7 atoms): 10 to 13 s each on 4 vCPUs (AMD EPYC).", "search for the saddle point, with the learned potential OrbMol-v2 (11 atoms): 137 s on 4 vCPUs (AMD EPYC).", "PBE0-D3(BJ) saddle search and vibrations, in the DFT code (11 atoms): 328 s on 4 vCPUs (AMD EPYC)."]}